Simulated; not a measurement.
{"series": "Mn adatoms on Au(111), under strain", "what_changes": "the biaxial strain", "about": "These values are gathered from the members' own records, and the series may have further members that aren't given here. A pair of members is compared in the methods that have both. The methods disagree on it if two put it in opposite orders, each by more than any stated margin, and it's otherwise too close to tell if one is within that margin. Signs are counted likewise. A percentage is null where the mean size is within the margin. Agreement between methods doesn't show that they're right.", "quantities": [{"quantity": "barrier for hopping, in the easiest direction, in eV", "methods_and_checks": [{"for": ["3% of biaxial compression", "1.5% of biaxial compression", "1.5% of biaxial tension", "3% of biaxial tension"], "about": "Plane-wave PAW in the DFT code. Sites and paths were searched on a learned potential that was corrected to each member's first method, and were converged in every semilocal one, while any hybrid's values are single points. A barrier for hopping is the highest saddle on the lowest route that was found from the adatom's lowest site to a copy of it, less that site's energy. On flat faces, mostly of metals, r²SCAN+rVV10's barriers have a median error of 26% against 87 measurements, which misses our mark of 20%. No strained, capped, alloyed or partly covered metal was among them."}, {"for": ["no strain"], "about": "Plane-wave PAW in the DFT code. Sites and paths were searched on a learned potential that was corrected to each member's first method, and were converged in every semilocal one, while any hybrid's values are single points. A barrier for hopping is the highest saddle on the lowest route that was found from the adatom's lowest site to a copy of it, less that site's energy. On flat faces, mostly of metals, r²SCAN+rVV10's barriers have a median error of 26% against 87 measurements, which misses our mark of 20%."}], "members": [{"member": "3% of biaxial compression", "note": "Its own record lists a doubt, and the adatom is only metastable on the surface.", "r²SCAN+rVV10": 0.045, "PBEsol": 0.064, "RPBE": 0.021}, {"member": "1.5% of biaxial compression", "r²SCAN+rVV10": 0.072, "PBEsol": 0.082, "RPBE": 0.048}, {"member": "no strain", "r²SCAN+rVV10": 0.068, "PBEsol": 0.079, "RPBE": 0.052}, {"member": "1.5% of biaxial tension", "r²SCAN+rVV10": 0.066, "PBEsol": 0.071, "RPBE": 0.055}, {"member": "3% of biaxial tension", "r²SCAN+rVV10": 0.082, "PBEsol": 0.08, "RPBE": 0.066}], "agreement": {"margin": 0.02, "all methods": {"on_each_member's_sign": {"agree": 5, "disagree": 0}, "on_each_pair's_order": {"agree": 0, "disagree": 0, "too_close_to_tell": 10}}, "PBEsol against r²SCAN+rVV10": {"on_each_member's_sign": {"agree": 5, "disagree": 0}, "on_each_pair's_order": {"agree": 0, "disagree": 0, "too_close_to_tell": 10}, "mean_difference": 0.0086, "mean_absolute_difference_as_percent_of_the_mean_size": 14.1, "mean_absolute_difference_in_changes_between_members_as_percent_of_their_mean_size": null}, "RPBE against r²SCAN+rVV10": {"on_each_member's_sign": {"agree": 5, "disagree": 0}, "on_each_pair's_order": {"agree": 4, "disagree": 0, "too_close_to_tell": 6}, "mean_difference": -0.0182, "mean_absolute_difference_as_percent_of_the_mean_size": 27.3, "mean_absolute_difference_in_changes_between_members_as_percent_of_their_mean_size": null}}}, {"quantity": "adsorption energy, in eV", "methods_and_checks": ["Plane-wave PAW in the DFT code. Sites and paths were searched on a learned potential that was corrected to each member's first method, and were converged in every semilocal one, while any hybrid's values are single points. An adsorption energy is from the clean slab and the free atom, and is negative where the atom binds. Against 26 measured adsorption energies of metal atoms, nearly all on metals, r²SCAN+rVV10's median error is 26% (0.53 eV; always guessing the measured median gives 15%), and it binds too strongly in 21. That misses our mark of 10%."], "members": [{"member": "3% of biaxial compression", "note": "Its own record lists a doubt, and the adatom is only metastable on the surface.", "r²SCAN+rVV10": -2.967, "PBEsol": -3.02, "RPBE": -2.286}, {"member": "1.5% of biaxial compression", "r²SCAN+rVV10": -2.795, "PBEsol": -2.945, "RPBE": -2.115}, {"member": "no strain", "r²SCAN+rVV10": -2.815, "PBEsol": -3.041, "RPBE": -2.164}, {"member": "1.5% of biaxial tension", "r²SCAN+rVV10": -2.93, "PBEsol": -3.133, "RPBE": -2.264}, {"member": "3% of biaxial tension", "r²SCAN+rVV10": -3.013, "PBEsol": -3.176, "RPBE": -2.36}], "agreement": {"margin": 0.02, "all methods": {"on_each_member's_sign": {"agree": 5, "disagree": 0}, "on_each_pair's_order": {"agree": 7, "disagree": 2, "too_close_to_tell": 1}}, "PBEsol against r²SCAN+rVV10": {"on_each_member's_sign": {"agree": 5, "disagree": 0}, "on_each_pair's_order": {"agree": 7, "disagree": 2, "too_close_to_tell": 1}, "mean_difference": -0.159, "mean_absolute_difference_as_percent_of_the_mean_size": 5.5, "mean_absolute_difference_in_changes_between_members_as_percent_of_their_mean_size": 67.9}, "RPBE against r²SCAN+rVV10": {"on_each_member's_sign": {"agree": 5, "disagree": 0}, "on_each_pair's_order": {"agree": 9, "disagree": 0, "too_close_to_tell": 1}, "mean_difference": 0.666, "mean_absolute_difference_as_percent_of_the_mean_size": 22.9, "mean_absolute_difference_in_changes_between_members_as_percent_of_their_mean_size": 14.8}}}, {"quantity": "barrier for exchange with a surface atom, in eV", "methods_and_checks": [{"for": ["1.5% of biaxial compression", "1.5% of biaxial tension", "3% of biaxial tension"], "about": "Plane-wave PAW in the DFT code. Sites and paths were searched on a learned potential that was corrected to each member's first method, and were converged in every semilocal one, while any hybrid's values are single points. In an exchange the adatom takes a surface atom's place, and that atom becomes the adatom. On flat faces, mostly of metals, r²SCAN+rVV10's barriers have a median error of 26% against 87 measurements, which misses our mark of 20%. No strained, capped, alloyed or partly covered metal was among them."}, {"for": ["no strain"], "about": "Plane-wave PAW in the DFT code. Sites and paths were searched on a learned potential that was corrected to each member's first method, and were converged in every semilocal one, while any hybrid's values are single points. In an exchange the adatom takes a surface atom's place, and that atom becomes the adatom. On flat faces, mostly of metals, r²SCAN+rVV10's barriers have a median error of 26% against 87 measurements, which misses our mark of 20%."}], "members": [{"member": "1.5% of biaxial compression", "r²SCAN+rVV10": 0.639, "PBEsol": 0.769, "RPBE": 0.304}, {"member": "no strain", "r²SCAN+rVV10": 0.617, "PBEsol": 0.739, "RPBE": 0.302}, {"member": "1.5% of biaxial tension", "r²SCAN+rVV10": 0.504, "PBEsol": 0.598, "RPBE": 0.23}, {"member": "3% of biaxial tension", "r²SCAN+rVV10": 0.307, "PBEsol": 0.394, "RPBE": 0.043}], "agreement": {"margin": 0.02, "all methods": {"on_each_member's_sign": {"agree": 4, "disagree": 0}, "on_each_pair's_order": {"agree": 5, "disagree": 0, "too_close_to_tell": 1}}, "PBEsol against r²SCAN+rVV10": {"on_each_member's_sign": {"agree": 4, "disagree": 0}, "on_each_pair's_order": {"agree": 6, "disagree": 0}, "mean_difference": 0.108, "mean_absolute_difference_as_percent_of_the_mean_size": 20.9, "mean_absolute_difference_in_changes_between_members_as_percent_of_their_mean_size": 14.2}, "RPBE against r²SCAN+rVV10": {"on_each_member's_sign": {"agree": 4, "disagree": 0}, "on_each_pair's_order": {"agree": 5, "disagree": 0, "too_close_to_tell": 1}, "mean_difference": -0.297, "mean_absolute_difference_as_percent_of_the_mean_size": 57.5, "mean_absolute_difference_in_changes_between_members_as_percent_of_their_mean_size": 22.9}}}]}